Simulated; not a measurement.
{"formula": "Ba3YRu2O9", "space_group": "P6_3/mmc", "property": "magnetic ground state among collinear orders", "method": {"name": "r²SCAN", "program": "dft", "known_error": "On insulators without a U in our tests, it told rightly whether a magnet has a net moment or is an antiferromagnet in 124 of 135, missed measured ordered moments by 0.4 μB on average, and gave an order to 9 of 22 that really have none. Its competing phases and elements may have used one too. Put on one zero, their energies agreed within 0.13 meV per atom in nine of ten, but about one magnetic run in fifty ended in another state."}, "notes": ["The moments are spins alone, and a site's is that within a sphere whose radius is about 0.4 of its atom's shortest bond. That holds only a third to three quarters of a 4d or 5d ion's spin.", "A label such as O1 counts that element's sites, in the structure's order."], "caution": "Some of these results are doubtful; see the notes after them.", "values": {"magnetic_order": "antiferromagnetic", "kind_of_order_is_decided_in_this_method": true, "net_moment_μB_per_formula_unit": 0.0, "site_moments_μB": {"Ru": [1.36, -1.36], "O1": [0.09, -0.09], "O2": [0.12, -0.12]}, "list_of_orders": [{"order": "the ground state's order (spins opposed in none of the Ru–Ru pairs at 2.56 Å and all at 5.80 Å)", "energy_meV_per_magnetic_atom": -18.4}, {"order": "spins opposed in none of the Ru–Ru pairs at 2.56 Å and 2/3 at 5.80 Å", "energy_meV_per_magnetic_atom": -17.8}, {"order": "spins opposed in none of the Ru–Ru pairs at 2.56 Å and 1/3 at 5.80 Å", "energy_meV_per_magnetic_atom": -11.5}, {"order": "parallel spins", "energy_meV_per_magnetic_atom": 0}, {"order": "spins opposed in all of the Ru–Ru pairs at 2.56 Å and none at 5.80 Å", "energy_meV_per_magnetic_atom": 75}]}, "structure": {"cell": {"a": 5.911, "c": 14.463}, "sites": [["Ba", "2b", 0, 0, 0.25], ["Ba", "4f", "1/3", "2/3", 0.0982], ["Y", "2a", 0, 0, 0], ["Ru", "4f", "1/3", "2/3", 0.6617], ["O", "6h", 0.5111, 0.0222, 0.25], ["O", "12k", 0.1757, 0.3514, 0.5886]], "relaxed_in": "r²SCAN", "starting_structure": "a calculated one from the Materials Project"}, "ground_state": {"method": "r²SCAN", "program": "dft", "energy_above_hull_meV_per_atom": 0}, "notes_on_the_results": {"notes": ["By their coarse meshes of k-points, the list's energies can be several meV off.", "Spins are parallel out to 2.55 Å, and opposed in all of the Ru–Ru pairs at 5.79 Å and in none at 5.91 Å. The spins form alternating (100) layers, 1.7 to 3.4 Å apart.", "This is the lowest state found from ten collinear starts. The list's distances and energies, per Ru, are from rougher runs with fewer k-points, on the structure relaxed from parallel spins. With the two compared states relaxed and with the full k-points, this state lies 18.6 meV per Ru below parallel spins. The list leaves out further states, from +47 up. In the list, the state at +75 is a metal.", "Without a U, the gap in r²SCAN of a compound with moments on an open d shell can be several times too narrow.", "The ground state leaves out spin–orbit coupling, which is strong on Ru, and can change or remove the moments, and with them the order and any gap."]}}